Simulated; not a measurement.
{"formula": "K2Tl2P2S6", "space_group": "C2/m", "property": "effective masses", "method": {"name": "r²SCAN+rVV10 without spin–orbit coupling or phonons, as the bare bands' conductivity masses, averaged over each edge's carriers at 300 K", "program": "The DFT code and BoltzTraP2 26.3.1", "known_error": "Without spin–orbit coupling, masses in compounds of Tl, Pb, Bi, Po or At can be far off, and in our tests on two lead chalcogenides were about four times the measured ones or more."}, "notes": ["A carrier's mass is the harmonic mean over directions.", "The distance to the next band is the least at one k-point, among the states within 0.1 eV of the edge.", "Spin–orbit coupling on its heavy atoms can change the masses markedly.", "Coordinates of k are in the reciprocal axes of the conventional cell.", "The remaining notes are on the crystal's structure and ground state.", "The gap in r²SCAN+rVV10 is typically 20 to 30% too narrow, by our tests.", "With spin–orbit coupling a gap in r²SCAN+rVV10 is usually too narrow, so it needn't be nearer the real one than the gap without."], "caution": "Some of these results are doubtful; see the notes after them.", "values": {"electron_mass_mₑ": 0.72, "electron_masses_by_direction_mₑ": {"along c": 0.49, "along b": 0.66, "normal to the bc plane": 1.6}, "electron_density_of_states_mass_mₑ": 1.4, "effective_density_of_conduction_states_at_300_K_per_cm3": 4.2e+19, "conduction_bottom_at": "near k = (0.56, 0, 0.27)", "distance_to_the_next_conduction_band_eV": 0.1, "hole_mass_mₑ": 1.2, "hole_masses_by_direction_mₑ": {"along b": 0.88, "at 3° from a": 1.0, "at 3° from the normal to the ab plane": 3.2}, "hole_density_of_states_mass_mₑ": 2.7, "effective_density_of_valence_states_at_300_K_per_cm3": 1.1e+20, "valence_top_at": "Γ", "distance_to_the_next_valence_band_eV": 0.05}, "structure": {"cell": {"a": 11.005, "b": 7.781, "c": 8.027, "beta": 109.02}, "sites": [["K", "4i", 0.1356, 0, 0.4091], ["Tl", "4g", 0, 0.2319, 0], ["P", "4i", 0.4551, 0, 0.351], ["S", "4i", 0.3903, 0, 0.7377], ["S", "8j", 0.1502, 0.2834, 0.7173]], "relaxed_in": "r²SCAN+rVV10", "starting_structure": "a calculated one from the Alexandria database"}, "ground_state": {"method": "r²SCAN+rVV10", "program": "dft", "energy_above_hull_meV_per_atom": 47, "magnetic_order": "none"}, "notes_on_the_results": {"notes": ["HSE06 puts the conduction bottom at Γ, so the electrons' masses may differ from these.", "HSE06 puts the valence top near k = (0.78, 0, −0.02), so the holes' masses may differ from these.", "With spin–orbit coupling the conduction bottom is at Γ, so the electrons' masses may differ from these."]}, "run_times": {"this_property": ["r²SCAN+rVV10 single point with band energies, 5 runs (12 atoms, 30 k-points): from 14 s (bands at 55 k-points) to 29 s (bands at 320 k-points) on 16 vCPUs (Intel Xeon), summing to 1.8 min.", "r²SCAN+rVV10 single point with band energies, 2 runs (12 atoms, 30 k-points): 5 s (bands at 1 k-point) and 12 s (bands at 10 k-points) on 4 vCPUs.", "BoltzTraP2, band interpolation and Boltzmann transport (12 atoms, 6 bands, 569 irreducible k-points): 26 s on 4 vCPUs (AMD EPYC).", "Together these used 32 vCPU-minutes."]}}